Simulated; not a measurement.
{"material": "amorphous Zr₀.₈B₀.₂O₁.₆₃N₀.₁₈ on monolayer MoS₂", "family": "amorphous insulators on monolayer channels", "design": {"channel": "MoS2", "host": "Zr", "guest": "B", "share": 0.2, "nitrogen": 0.1}, "what": "one periodic stack of amorphous Zr₀.₈B₀.₂O₁.₆₃N₀.₁₈ and monolayer MoS₂, with two interfaces", "formula": "Mo12Zr33B8H8N8O70S24", "method": "A stack is periodic, with one perfect trigonal prismatic sheet of 12 formula units between the two faces of a film of the insulator. The film was melted and quenched alone by the learned potential PET-MAD, with every mass set to 25 u, and four hydrogens on each face, which extra anions balance (two H₂O in an oxide). Restraints kept it within 21 Å, the anions apart, and each hydrogen on an anion near its face. That potential, with D3's dispersion, laid the sheet on the film and set the stack's height. Then r²SCAN+rVV10 relaxed its atoms for up to about eight steps at Γ, and r²SCAN at one other k-point lined up the sheet and the film's middle by the potentials at their atoms. The insulator's edges are medians over 6 cells of the glass alone, which PET-MAD quenched and r²SCAN relaxed. They are from PBE0 with 1/ε∞ of exact exchange, in one snapshot of PET-MAD's zero-point and 300 K vibrations. The sheet is cut from the 2H crystal, as r²SCAN+rVV10 relaxes that. Its edges are the free sheet's in HSE06, each moved as spin–orbit coupling moves r²SCAN's. The code is our DFT code, but for the crystal, the spin–orbit shifts and the glass's ε∞, which are VASP's.", "check_against_measurements": {"summary": "This method failed its check, against 20 barriers for holes by photoemission on MoS₂ and WS₂ of one or more layers. A change of insulator was 1.31 eV off (root mean square), where 0.5 was allowed and predicting no change gives 1.28. The values were 1.0 eV off, and the worst, one each of TiO₂ and ZnO, 2.5 eV. Three changes of channel on silica were 0.95 eV off, against 0.57. Six conduction edges by internal photoemission were from 0.4 eV too low to 1.4 eV too high. These figures are from before hydrogen was tethered to the anions in the melt. The channel's gap, which the barrier for electrons subtracts, is unchecked, as are the density, the permittivity and the bonds.", "properties": {}}, "caveats": ["The barriers rest on the dipoles of the film's faces, which the potential and the assumed amount of hydrogen set, and the standard errors leave that out. The potential feels no long-range field, and nothing keeps a film unpolarised. So a stack's barriers are for the film's middle, between faces whose own can differ by 2 eV. An insulator that is grown on a sheet may meet it quite differently, and its screening of the sheet's gap isn't included.", "A stack has a gap if r²SCAN gives it over 0.3 eV at its one k-point. The others are averaged in, and the mean is unsound if they are the majority.", "By our own rule, a cell is partly crystallised if its cations' strongest Bragg peak is over half a perfect crystal's. Glassy ones have 0.15 to 0.4 of it, and some lie between.", "The hybrid's gaps of these glasses can miss those of real films by about 2 eV either way. Silica's is 9.9 eV against a measured 8.9 (Afanas'ev and Stesmans, 2000).", "The quick quench leaves defects in some films, such as molecules of water, or silicon with under four anions."], "against_photoemission": "This very pair wasn't compared. In the check's ZrO₂ on monolayer MoS₂, the barrier for holes is 1.51 eV below one group's measured value. In the check's ZrO₂ on multilayer MoS₂, the barrier for holes is 0.23 eV above one group's measured value. Those two groups' measurements conflict by about 1.7 eV, once the calculated change with thickness is allowed for. Nitrogen moves the valence edge, and this design may miss by another amount.", "this_stack": {"electron_barrier_ev": 1.711, "hole_barrier_ev": 1.187, "r2scan_gap_at_one_k_point_ev": 2.041}, "mean_of_all_stacks": {"electron_barrier_ev": 1.737, "hole_barrier_ev": 1.161, "percent_with_a_gap": 100.0}, "partly_crystallised": false, "strongest_bragg_peak_of_the_cations": 0.197, "closest_pair_across_without_hydrogen": {"atoms": "S–O", "angstrom": 3.09}, "hydrogens_on_no_anion": 0, "oxygens_with_two_or_more_hydrogens": 1, "quench_ps": 14.7, "structure_from_learned_potential": {"lattice_angstrom": [[11.0, 0.0, 0.0], [-5.5, 9.526, 0.0], [0.0, 0.0, 24.509]], "sites_fractional": [["Mo", 0.1681, 0.6684, 0.0657], ["S", 0.8356, 0.3365, 0.002], ["S", 0.8353, 0.3361, 0.129], ["Mo", 0.3345, 0.0012, 0.0657], ["S", 0.0016, 0.6687, 0.0023], ["S", 0.0016, 0.6687, 0.1293], ["Mo", 0.1681, 0.1689, 0.0657], ["S", 0.8352, 0.8361, 0.002], ["S", 0.8336, 0.8357, 0.1285], ["Mo", 0.3349, 0.503, 0.0652], ["S", 0.0021, 0.1695, 0.0021], ["S", 0.0016, 0.1695, 0.1289], ["Mo", 0.5016, 0.835, 0.0652], ["S", 0.1679, 0.5026, 0.002], ["S", 0.1685, 0.5025, 0.1289], ["Mo", 0.5021, 0.3368, 0.0657], ["S", 0.1674, 0.0003, 0.0029], ["S", 0.1681, 0.0024, 0.1293], ["Mo", 0.668, 0.6689, 0.0651], ["S", 0.3356, 0.3367, 0.0024], ["S", 0.3349, 0.3367, 0.129], ["Mo", 0.8352, 0.0028, 0.0654], ["S", 0.5017, 0.6689, 0.0015], ["S", 0.5014, 0.668, 0.1279], ["Mo", 0.669, 0.1699, 0.0654], ["S", 0.3342, 0.8348, 0.002], ["S", 0.3352, 0.8352, 0.1289], ["Mo", 0.8352, 0.5024, 0.0657], ["S", 0.5007, 0.1695, 0.0024], ["S", 0.5014, 0.1693, 0.1289], ["Mo", 0.0007, 0.8345, 0.0659], ["S", 0.6692, 0.5027, 0.0021], ["S", 0.6687, 0.5034, 0.1288], ["Mo", 0.0018, 0.336, 0.0655], ["S", 0.6689, 0.0036, 0.0025], ["S", 0.6687, 0.0033, 0.1282], ["O", 0.5438, 0.8396, 0.4267], ["O", 0.9308, 0.0756, 0.3712], ["N", 0.6361, 0.3916, 0.5963], ["O", 0.2512, 0.5732, 0.5495], ["N", 0.6852, 0.9112, 0.3353], ["B", 0.5688, 0.3542, 0.7206], ["B", 0.693, 0.3596, 0.6416], ["Zr", 0.4289, 0.8785, 0.8349], ["Zr", 0.3819, 0.1725, 0.8658], ["Zr", 0.1265, 0.4496, 0.7444], ["Zr", 0.0755, 0.2619, 0.4044], ["O", 0.0057, 0.7705, 0.4689], ["Zr", 0.6096, 0.2612, 0.3357], ["O", 0.2107, 0.1522, 0.8967], ["Zr", 0.566, 0.2372, 0.5184], ["O", 0.4265, 0.2497, 0.3321], ["O", 0.0533, 0.917, 0.3693], ["Zr", 0.8937, 0.8757, 0.635], ["O", 0.2528, 0.8263, 0.7957], ["O", 0.2429, 0.292, 0.5813], ["N", 0.7382, 0.2166, 0.5603], ["Zr", 0.5283, 0.6206, 0.6951], ["O", 0.5735, 0.67, 0.7793], ["O", 0.7763, 0.7429, 0.4016], ["O", 0.9647, 0.0242, 0.6969], ["O", 0.0211, 0.6825, 0.359], ["O", 0.3977, 0.6768, 0.837], ["Zr", 0.8461, 0.5702, 0.4257], ["O", 0.3658, 0.6732, 0.3468], ["N", 0.4824, 0.5756, 0.6061], ["Zr", 0.3997, 0.7171, 0.5978], ["O", 0.4326, 0.4503, 0.3714], ["Zr", 0.3337, 0.4566, 0.5201], ["O", 0.0726, 0.9855, 0.5874], ["Zr", 0.4159, 0.3065, 0.6188], ["O", 0.7483, 0.1048, 0.6892], ["O", 0.356, 0.9615, 0.6822], ["O", 0.4018, 0.1337, 0.5786], ["O", 0.4989, 0.7957, 0.5235], ["O", 0.0588, 0.8193, 0.6714], ["Zr", 0.8591, 0.8777, 0.3321], ["O", 0.6329, 0.6976, 0.2968], ["O", 0.2653, 0.9241, 0.496], ["O", 0.0415, 0.9033, 0.7755], ["Zr", 0.527, 0.6612, 0.3728], ["N", 0.5656, 0.8493, 0.2433], ["O", 0.8547, 0.4231, 0.8563], ["Zr", 0.8562, 0.8309, 0.4803], ["O", 0.9803, 0.5491, 0.5537], ["O", 0.6218, 0.3823, 0.7696], ["O", 0.5816, 0.0605, 0.4885], ["O", 0.1043, 0.6027, 0.698], ["O", 0.4172, 0.1494, 0.4494], ["B", 0.9438, 0.4273, 0.8187], ["O", 0.1643, 0.3116, 0.481], ["O", 0.7409, 0.4457, 0.3645], ["O", 0.9297, 0.3121, 0.7896], ["O", 0.1154, 0.4292, 0.3665], ["O", 0.7414, 0.6139, 0.4888], ["O", 0.1152, 0.2407, 0.7646], ["O", 0.0513, 0.0356, 0.4798], ["O", 0.869, 0.0549, 0.5945], ["Zr", 0.9018, 0.3615, 0.5056], ["Zr", 0.7344, 0.036, 0.4036], ["Zr", 0.8151, 0.7891, 0.7853], ["O", 0.0169, 0.5418, 0.4488], ["N", 0.3038, 0.7204, 0.4548], ["O", 0.2402, 0.2167, 0.3896], ["O", 0.5944, 0.0984, 0.3801], ["Zr", 0.0771, 0.7366, 0.756], ["Zr", 0.7175, 0.4864, 0.8386], ["O", 0.4941, 0.4136, 0.6968], ["Zr", 0.6784, 0.9953, 0.5429], ["O", 0.4801, 0.3927, 0.5264], ["O", 0.026, 0.323, 0.6831], ["O", 0.8665, 0.6317, 0.7713], ["Zr", 0.8966, 0.1292, 0.7476], ["N", 0.765, 0.6889, 0.8587], ["O", 0.6387, 0.9343, 0.8768], ["Zr", 0.8707, 0.2386, 0.6266], ["O", 0.8922, 0.2365, 0.441], ["B", 0.1054, 0.8258, 0.366], ["O", 0.4544, 0.6086, 0.4615], ["B", 0.4365, 0.6272, 0.7951], ["B", 0.3696, 0.3097, 0.364], ["B", 0.4488, 0.7362, 0.469], ["O", 0.7332, 0.7598, 0.6949], ["Zr", 0.1878, 0.6344, 0.3822], ["Zr", 0.0614, 0.153, 0.5479], ["Zr", 0.1476, 0.7113, 0.5067], ["O", 0.0627, 0.5494, 0.8016], ["O", 0.5508, 0.9321, 0.6095], ["O", 0.4433, 0.7462, 0.6829], ["Zr", 0.9989, 0.6222, 0.6305], ["O", 0.3356, 0.1563, 0.788], ["O", 0.6665, 0.2374, 0.2637], ["O", 0.0089, 0.3065, 0.5616], ["O", 0.5482, 0.358, 0.8804], ["O", 0.7378, 0.3811, 0.4741], ["O", 0.4221, 0.0201, 0.8827], ["O", 0.9281, 0.8929, 0.2586], ["O", 0.8419, 0.6642, 0.6155], ["O", 0.5937, 0.2721, 0.6821], ["O", 0.785, 0.9725, 0.4769], ["O", 0.825, 0.9774, 0.8009], ["O", 0.5548, 0.9675, 0.7735], ["O", 0.2671, 0.1436, 0.6678], ["B", 0.6232, 0.8203, 0.2889], ["Zr", 0.2443, 0.9682, 0.6201], ["Zr", 0.6632, 0.5805, 0.5642], ["O", 0.7686, 0.8081, 0.559], ["O", 0.2073, 0.7689, 0.5929], ["Zr", 0.5296, 0.9625, 0.6943], ["Zr", 0.4188, 0.947, 0.4337], ["O", 0.8338, 0.4095, 0.6514], ["N", 0.2486, 0.8833, 0.3821], ["O", 0.3407, 0.5346, 0.7551], ["Zr", 0.1702, 0.0996, 0.7421], ["Zr", 0.2053, 0.0293, 0.435], ["H", 0.9019, 0.8626, 0.2215], ["H", 0.5085, 0.7765, 0.2153], ["H", 0.7159, 0.2677, 0.2297], ["H", 0.5572, 0.9361, 0.2426], ["H", 0.1316, 0.1558, 0.911], ["H", 0.7087, 0.7092, 0.8865], ["H", 0.6756, 0.9964, 0.9078], ["H", 0.716, 0.9577, 0.8503]]}, "structure_after_r2scan": {"lattice_angstrom": [[11.0, 0.0, 0.0], [-5.5, 9.526, 0.0], [0.0, 0.0, 24.509]], "sites_fractional": [["Mo", 0.1976, 0.6768, 0.0652], ["S", 0.8647, 0.3442, 0.0014], ["S", 0.8641, 0.3441, 0.1291], ["Mo", 0.3646, 0.0102, 0.0653], ["S", 0.0313, 0.6773, 0.0012], ["S", 0.0312, 0.677, 0.129], ["Mo", 0.1982, 0.1768, 0.0652], ["S", 0.8651, 0.8442, 0.0013], ["S", 0.8635, 0.843, 0.1282], ["Mo", 0.364, 0.5098, 0.0648], ["S", 0.0318, 0.1775, 0.0016], ["S", 0.0315, 0.1771, 0.129], ["Mo", 0.5311, 0.8434, 0.0651], ["S", 0.197, 0.51, 0.0012], ["S", 0.1978, 0.5102, 0.1288], ["Mo", 0.5311, 0.3442, 0.0651], ["S", 0.198, 0.0094, 0.0019], ["S", 0.1978, 0.0101, 0.1292], ["Mo", 0.6977, 0.6767, 0.0646], ["S", 0.3644, 0.3434, 0.0014], ["S", 0.3644, 0.3439, 0.1289], ["Mo", 0.865, 0.011, 0.0652], ["S", 0.5308, 0.6767, 0.0008], ["S", 0.5308, 0.6755, 0.128], ["Mo", 0.6976, 0.1782, 0.0651], ["S", 0.3644, 0.8434, 0.0014], ["S", 0.3645, 0.8435, 0.1289], ["Mo", 0.8646, 0.5109, 0.0651], ["S", 0.5304, 0.1775, 0.0015], ["S", 0.5307, 0.1776, 0.129], ["Mo", 0.0314, 0.8434, 0.0653], ["S", 0.6981, 0.5102, 0.001], ["S", 0.6978, 0.5108, 0.1287], ["Mo", 0.031, 0.3437, 0.0653], ["S", 0.6984, 0.0116, 0.0021], ["S", 0.6982, 0.0116, 0.1286], ["O", 0.5379, 0.8366, 0.4276], ["O", 0.9222, 0.0736, 0.3702], ["N", 0.6261, 0.3911, 0.5982], ["O", 0.2417, 0.5714, 0.548], ["N", 0.6769, 0.9075, 0.337], ["B", 0.5567, 0.3534, 0.7224], ["B", 0.6849, 0.3604, 0.6433], ["Zr", 0.4185, 0.8784, 0.8358], ["Zr", 0.3719, 0.1746, 0.8644], ["Zr", 0.1176, 0.4474, 0.7448], ["Zr", 0.0686, 0.2588, 0.4035], ["O", 0.0003, 0.7695, 0.4688], ["Zr", 0.6012, 0.2572, 0.3366], ["O", 0.1997, 0.1572, 0.8946], ["Zr", 0.56, 0.2353, 0.519], ["O", 0.4194, 0.2475, 0.3324], ["O", 0.0454, 0.9153, 0.3695], ["Zr", 0.8847, 0.8727, 0.6353], ["O", 0.2454, 0.8267, 0.7943], ["O", 0.2334, 0.286, 0.5793], ["N", 0.7288, 0.2141, 0.5607], ["Zr", 0.5166, 0.6162, 0.6958], ["O", 0.5648, 0.671, 0.7794], ["O", 0.7698, 0.7393, 0.4023], ["O", 0.9531, 0.0199, 0.6977], ["O", 0.0142, 0.6813, 0.3588], ["O", 0.3888, 0.677, 0.8375], ["Zr", 0.8382, 0.568, 0.4258], ["O", 0.3595, 0.673, 0.3465], ["N", 0.4684, 0.5695, 0.6066], ["Zr", 0.3881, 0.7133, 0.598], ["O", 0.4248, 0.4496, 0.3702], ["Zr", 0.3247, 0.4538, 0.52], ["O", 0.0612, 0.9803, 0.5863], ["Zr", 0.4059, 0.3045, 0.6188], ["O", 0.7387, 0.1024, 0.6897], ["O", 0.3479, 0.9593, 0.6805], ["O", 0.3943, 0.1326, 0.5786], ["O", 0.4876, 0.7917, 0.5237], ["O", 0.0495, 0.8172, 0.6715], ["Zr", 0.8531, 0.8743, 0.3327], ["O", 0.6323, 0.7004, 0.2977], ["O", 0.259, 0.9215, 0.497], ["O", 0.0328, 0.9018, 0.7758], ["Zr", 0.5205, 0.6618, 0.3735], ["N", 0.5637, 0.8502, 0.2432], ["O", 0.8466, 0.4223, 0.8569], ["Zr", 0.8501, 0.8285, 0.4809], ["O", 0.9726, 0.5447, 0.5536], ["O", 0.6078, 0.385, 0.7719], ["O", 0.5757, 0.057, 0.4887], ["O", 0.0945, 0.5999, 0.698], ["O", 0.4112, 0.1462, 0.4496], ["B", 0.9352, 0.4263, 0.8188], ["O", 0.1531, 0.3118, 0.4807], ["O", 0.7322, 0.4424, 0.365], ["O", 0.9208, 0.3109, 0.7896], ["O", 0.1096, 0.4273, 0.3662], ["O", 0.7372, 0.6125, 0.4898], ["O", 0.1055, 0.2376, 0.7645], ["O", 0.0453, 0.0345, 0.4791], ["O", 0.8602, 0.0516, 0.5954], ["Zr", 0.8957, 0.3595, 0.5052], ["Zr", 0.7272, 0.0345, 0.4047], ["Zr", 0.8056, 0.7881, 0.7851], ["O", 0.0095, 0.5392, 0.4486], ["N", 0.2963, 0.7166, 0.4539], ["O", 0.2352, 0.216, 0.3906], ["O", 0.5865, 0.0948, 0.3806], ["Zr", 0.0682, 0.7347, 0.756], ["Zr", 0.7085, 0.4864, 0.8406], ["O", 0.4788, 0.4083, 0.6978], ["Zr", 0.6698, 0.9885, 0.5436], ["O", 0.4743, 0.392, 0.5263], ["O", 0.016, 0.3204, 0.6834], ["O", 0.8584, 0.6311, 0.7738], ["Zr", 0.8865, 0.1272, 0.7478], ["N", 0.7536, 0.6896, 0.8592], ["O", 0.6297, 0.9404, 0.876], ["Zr", 0.8607, 0.2359, 0.6267], ["O", 0.8844, 0.2351, 0.4397], ["B", 0.0985, 0.8246, 0.3662], ["O", 0.4476, 0.6053, 0.4617], ["B", 0.4276, 0.6269, 0.7956], ["B", 0.363, 0.3089, 0.3642], ["B", 0.4395, 0.7321, 0.469], ["O", 0.7223, 0.7539, 0.6943], ["Zr", 0.1806, 0.6323, 0.3812], ["Zr", 0.0508, 0.1493, 0.5471], ["Zr", 0.1414, 0.708, 0.5068], ["O", 0.0545, 0.5483, 0.8018], ["O", 0.5448, 0.9254, 0.6104], ["O", 0.4309, 0.741, 0.6831], ["Zr", 0.9903, 0.6194, 0.6303], ["O", 0.3281, 0.1553, 0.7863], ["O", 0.6614, 0.2296, 0.2652], ["O", 0.9994, 0.3033, 0.562], ["O", 0.5387, 0.3579, 0.8818], ["O", 0.7311, 0.3791, 0.4744], ["O", 0.4059, 0.0197, 0.8822], ["O", 0.9244, 0.8893, 0.2591], ["O", 0.8354, 0.6631, 0.6137], ["O", 0.5881, 0.2747, 0.6849], ["O", 0.7822, 0.9734, 0.478], ["O", 0.8169, 0.976, 0.8017], ["O", 0.5436, 0.9616, 0.7735], ["O", 0.2553, 0.1396, 0.6667], ["B", 0.6195, 0.8212, 0.2895], ["Zr", 0.2355, 0.9667, 0.6187], ["Zr", 0.6535, 0.5781, 0.5643], ["O", 0.7564, 0.8052, 0.5589], ["O", 0.1985, 0.7659, 0.5929], ["Zr", 0.5199, 0.9589, 0.6943], ["Zr", 0.4123, 0.9444, 0.4341], ["O", 0.8255, 0.4081, 0.6521], ["N", 0.2418, 0.8837, 0.3825], ["O", 0.3317, 0.5318, 0.7562], ["Zr", 0.1604, 0.0968, 0.7413], ["Zr", 0.1999, 0.0267, 0.4353], ["H", 0.8934, 0.8569, 0.2226], ["H", 0.5083, 0.7767, 0.215], ["H", 0.7271, 0.2754, 0.2362], ["H", 0.5523, 0.9354, 0.242], ["H", 0.1004, 0.1212, 0.8965], ["H", 0.6892, 0.7051, 0.8848], ["H", 0.669, 0.9823, 0.9109], ["H", 0.7075, 0.9589, 0.8503]]}, "definitions": "The barrier for holes is the channel's valence edge less the insulator's, and that for electrons is the insulator's conduction edge less the channel's. By our own rule, the glass's valence edge passes over one filled level for every 20 anions, which in oxides usually puts it 0.2 to 0.7 eV under the highest, and with nitrogen can put it further. Its conduction edge passes over up to as many empty levels that are spread over fewer than ten atoms.", "run_times": ["r²SCAN and HSE06 on the channel in our DFT code, 2 runs (3 to 12 atoms): 8 to 30 s each on 16 vCPUs (AMD EPYC, Intel Xeon).", "melt, quench and vibrations of the glass with PET-MAD, 6 runs (104 atoms): 1,571 to 3,755 s each on 4 vCPUs (AMD EPYC).", "r²SCAN relaxation of the glass in our DFT code, 6 runs (104 atoms): 183 to 572 s each on 16 vCPUs (AMD EPYC).", "levels of the glass in our DFT code, once with HSE06 and twice with dielectric-dependent PBE0, 6 runs (104 atoms): 199 to 357 s each on 16 vCPUs (AMD EPYC, Intel Xeon).", "melt and quench of the film with PET-MAD, 16 runs (127 atoms): 1,242 to 2,470 s each on 4 vCPUs (AMD EPYC, Intel Xeon).", "relaxation of the sheet on the film with PET-MAD and D3, 16 runs (163 atoms): 419 to 796 s each on 4 vCPUs (AMD EPYC).", "r²SCAN+rVV10 relaxation of the stack in our DFT code, 16 runs (163 atoms): 75 to 118 s each on 16 vCPUs (AMD EPYC, Intel Xeon)."]}